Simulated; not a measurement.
{"formula": "AgBi2SbO6", "space_group": "R3", "property": "Mössbauer parameters", "of": {"nucleus": "121Sb"}, "method": {"name": "r²SCAN", "program": "dft", "known_error": "In our tests its isomer shifts missed 16 measured ones by 0.5 mm/s on average, and its quadrupole couplings missed 83 measured ones of various elements, three of them Sb's, by 10% in the median."}, "notes": ["The parameters are for atoms at rest. Velocities are for the γ ray of 37.13 keV. The coupling is eQVzz, for the ground level's tabulated quadrupole moment Q of −543 mb (Stone, IAEA, INDC(NDS)-0833, 2021).", "The isomer shift is against InSb, from the density at the nucleus by a straight line that is fitted to the measured shifts of 16 sites. In our tests that line put InSb itself at +0.47 mm/s, and not at zero. How well it ranks similar crystals hasn't been tested.", "Spin–orbit coupling is left out, which can move the gradients at and beside Bi and Sb. In our tests it moved some heavy elements' by next to nothing, and Bi's in Bi₂Se₃ by over half.", "The remaining notes are on the crystal's structure and ground state.", "r²SCAN puts Cu's and Ag's filled d levels too high, so such a compound's gap is typically 0.8 to 1.5 eV too narrow, and can close.", "With spin–orbit coupling a gap in r²SCAN is usually too narrow, so it needn't be nearer the real one than the gap without."], "structure": {"cell": {"a": 5.919, "c": 14.529}, "sites": [["Ag", "3a", 0, 0, 0], ["Bi", "3a", 0, 0, 0.2413], ["Bi", "3a", 0, 0, 0.7535], ["Sb", "3a", 0, 0, 0.4536], ["O", "9b", -0.003, 0.7442, 0.3583], ["O", "9b", 0.0143, 0.4111, 0.1855]], "relaxed_in": "r²SCAN", "starting_structure": "a calculated one from the Alexandria database"}, "values": {"sites": {"Sb": {"isomer_shift_mm_per_s": 7.22, "quadrupole_coupling_mm_per_s": -1.16, "Vzz_1e21_V_per_m2": 2.66, "asymmetry": 0, "Vzz_axis": "along c"}}}, "ground_state": {"method": "r²SCAN", "program": "dft", "energy_above_hull_meV_per_atom": 71, "magnetic_order": "none"}, "notes_on_the_results": {"notes": ["By Löwdin's projections, Sb's valence shell holds 1.04 s and 1.80 p electrons, of which the p orbital along the axis of Vzz holds 0.59 electrons, and the two across it 0.61 each on average. These counts move charge from anions to cations, so they compare only between sites with like neighbours, and to about 0.03 electron. In our tests an imbalance of under 0.2 electron followed the gradient poorly. In a few test crystals an s electron was worth about −19 mm/s of shift, and a p electron +1."]}, "run_times": {"this_property": ["r²SCAN single point with electric field gradients (10 atoms, 320 k-points): 18 s on 4 vCPUs (AMD EPYC).", "r²SCAN single point (10 atoms, 320 k-points): 22 s on 4 vCPUs (AMD EPYC).", "Together these used 2.7 vCPU-minutes."]}}